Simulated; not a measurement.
{"formula": "BaYOsO6", "space_group": "P312", "property": "relaxed structure and formation energy", "method": {"name": "r²SCAN", "program": "dft", "known_error": "On oxides and halides in our tests, it missed measured formation enthalpies by 0.07 eV per atom and volumes by 1% on average. Its competing phases and elements may have used any of our builds. Put on one zero, their energies agreed within 0.13 meV per atom in nine of ten, but about one magnetic run in fifty ended in another state."}, "notes": ["A learned potential took the relaxation's first steps, and DFT finished it. No distortion of lower symmetry was looked for, except any that an order of spins or orbitals brings, so the crystal may be unstable against one.", "The values with spin–orbit coupling rest on a further run, with no atom moved and the spins started along c. All the others leave it out.", "The hull is built from a list of measured and predicted phases of these elements, in the same method. Most of those were relaxed by a learned potential and then loosely by DFT, which in a few left the potential's cell as it was.", "In our tests the cohesive energies of 22 transition metals missed by 0.4 eV per atom on average, and a compound carries its elements' errors in proportion.", "The formation energy is relative to bcc Ba, hcp Y (ferromagnetic in r²SCAN, unlike the real metal; the moments lower that metal by about 40 meV per Y atom), hcp Os and O₂ molecules.", "Our list of phases has no other structure of this formula, so none was compared.", "Its two gaps alone don't show whether spin–orbit coupling has inverted the bands.", "The magnetic orders were compared without spin–orbit coupling, which is strong on Os, and can change which is lowest.", "r²SCAN can choose the wrong magnetic order, or give one to a crystal that really has none."], "caution": "Some of these results are doubtful; see the notes after them.", "structure": {"cell": {"a": 5.57, "c": 5.55}, "sites": [["Ba", "1a", 0, 0, 0], ["Y", "1d", "1/3", "2/3", 0.5], ["Os", "1f", "2/3", "1/3", 0.5], ["O", "6l", 0.4002, 0.0464, 0.6954]], "relaxed_in": "r²SCAN", "before_relaxation": {"source": "a calculated one from the Alexandria database", "space_group": "P312", "cell": {"a": 5.624, "c": 5.64}, "sites": [["Ba", "1a", 0, 0, 0], ["Y", "1d", "1/3", "2/3", 0.5], ["Os", "1f", "2/3", "1/3", 0.5], ["O", "6l", 0.3982, 0.0454, 0.6946]]}}, "values": {"formation_energy_eV_per_atom": -2.316, "energy_above_hull_meV_per_atom": 89, "cohesive_energy_eV_per_atom": 5.8, "band_gap_eV": 0.13, "gap_is_direct": false, "least_direct_gap_eV": 0.24, "density_g_per_cm3": 5.71, "volume_Å3_per_atom": 16.57, "magnetic_order": "ferromagnetic", "kind_of_order_is_decided_in_this_method": true, "net_moment_μB_per_formula_unit": 1.0, "formation_energy_with_spin_orbit_eV_per_atom": -2.32, "band_gap_with_spin_orbit_eV": 0.07, "dimensions_of_bonding": 3, "is_polar": false, "nearest_neighbours_Å": {"Os–O": 1.89, "Y–O": 2.24, "Ba–O": 2.7}, "neighbours": {"Ba": "6 O at 2.70 Å [BaO₆ octahedron, angles 85 to 102°]", "Y": "6 O at 2.24 Å", "Os": "6 O at 1.89 Å [OsO₆ octahedron, angles 86 to 94°]", "O": "1 Os at 1.89 Å, 1 Y at 2.24 Å and 1 Ba at 2.70 Å"}, "shortest_distances_of_other_pairs_Å": {"Y–Os": 3.22}, "lowest_mixture_of_other_formulas": [{"formula": "Y3OsO7", "space_group": "C222_1", "share_of_atoms": 0.407, "formation_energy_eV_per_atom": -3.063, "structure_is_from": "Alexandria"}, {"formula": "Ba2OsO6", "space_group": "P-3m1", "share_of_atoms": 0.333, "formation_energy_eV_per_atom": -2.123, "structure_is_from": "our own calculations"}, {"formula": "BaOsO5", "space_group": "R32", "share_of_atoms": 0.259, "formation_energy_eV_per_atom": -1.731, "structure_is_from": "our own calculations"}], "energy_above_that_mixture_meV_per_atom": 89}, "notes_on_the_results": {"notes": ["Through its 6 O, Ba shares corners with 6 Y and 6 Os. Through its 6 O, Y shares edges with 3 Os, and corners with 6 Ba. Through its 6 O, Os shares edges with 3 Y, and corners with 6 Ba.", "A distortion to a lower symmetry strains the crystal by up to 0.6% and shifts atoms by up to 0.05 Å, which is averaged out in the structure that is given. Before that averaging, Os has 6 O (2 at 1.85, 2 at 1.89 and 2 at 1.92 Å).", "The band gap is indirect, from a point near k = (0.64, −0.29, 0.3) to a point near k = (0.28, 0, 0). Both edges of the gap belong to the majority spin. The least direct gap within one spin lies at a point near k = (0.28, −0.01, 0.04). Here k is in the reciprocal axes of the conventional cell.", "Without a U, the gap in r²SCAN of a compound with moments on an open d shell can be several times too narrow."]}, "run_times": {"relaxation_and_ground_state": ["The learned potential PET-MAD, first guess at the structure, which DFT may not use (9 atoms): 12 s on 4 vCPUs (AMD EPYC).", "r²SCAN single point, 12 runs: from 6 s (9 atoms, 4×4×4 k-mesh, spin-polarised) to 16 s (9 atoms, 144 k-points, spin-polarised, light settings) on 4 vCPUs (AMD EPYC), summing to 2.2 min.", "r²SCAN single point, 12 runs (spin-polarised): from 10 s (9 atoms, 9×9×9 k-mesh) to 1.7 min (36 atoms, 192 k-points) on 16 vCPUs, summing to 5.7 min.", "r²SCAN relaxation, 6 runs (spin-polarised): from 9 s (9 atoms, 300 k-points, 2 steps) to 2.6 min (9 atoms, 256 k-points, 11 steps) on 16 vCPUs, summing to 5.2 min.", "r²SCAN single point with band energies, 3 runs (9 atoms, 300 k-points, spin-polarised): from 9 s (bands at 45 k-points) to 19 s (bands at 53 k-points) on 16 vCPUs, summing to 47 s.", "r²SCAN single point with band energies (9 atoms, 90 k-points, bands at 20 k-points, spin-polarised): 16 s on 4 vCPUs (AMD EPYC).", "r²SCAN+SOC single point with band energies, 2 runs (9 atoms, 90 k-points): 11 s (bands at 20 k-points) and 26 s (with a search for the band edges over many further k-points) on 16 vCPUs (AMD EPYC).", "Together these used 3.5 vCPU-hours."]}}